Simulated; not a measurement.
{"formula": "Ba4Zr3O10", "space_group": "I4/mmm", "property": "point defect", "of": {"defect": "Ba vacancy", "site": ["Ba", "4e", 0, 0, 0.2963]}, "method": {"name": "HSE06 supercell at one k-point, with the atoms held where r²SCAN left them after a search in PBEsol, and corrected for its size", "program": "VASP 6.6.1, with our DFT code for the band gap and the permittivities, and pydefect 0.10.1 for the correction", "known_error": "This sort of defect wasn't checked systematically, but donors' levels deeper than 0.1 eV were 0.3 eV from measured ones on average, and anion vacancies' 0.5 eV; it binds localised holes less deeply than our study in r²SCAN, by up to 2 eV in the widest gaps."}, "notes": ["At a charge of 0 or above, the vacancy's holes can bond the anions around it in many ways. So further starting structures brought those anions together, or moved one towards the empty site. The most promising new structures, if any, were also relaxed in r²SCAN, and count where it finds them clearly lower. A still lower one isn't ruled out.", "Only the nearest neighbours are listed, so longer bonds may be left out.", "The remaining notes are on the crystal's structure and ground state.", "The gap in r²SCAN is typically 20 to 30% too narrow, by our tests."], "caution": "Some of these results are doubtful; see the notes after them.", "values": {"host_band_gap_eV": 4.69, "stable_charges": null, "transition_levels": [{"charges": "+2/0", "above_valence_band_eV": null, "below_conduction_band_eV": null}, {"charges": "0/-1", "above_valence_band_eV": 0.6, "below_conduction_band_eV": 4.09}, {"charges": "-1/-2", "above_valence_band_eV": 0.63, "below_conduction_band_eV": 4.06}]}, "structure": {"cell": {"a": 4.204, "c": 30.258}, "sites": [["Ba", "4e", 0, 0, 0.2963], ["Ba", "4e", 0, 0, 0.4311], ["Zr", "2a", 0, 0, 0], ["Zr", "4e", 0, 0, 0.1399], ["O", "4c", 0, 0.5, 0], ["O", "4e", 0, 0, 0.0695], ["O", "4e", 0, 0, 0.2089], ["O", "8g", 0, 0.5, 0.139]], "relaxed_in": "r²SCAN", "starting_structure": "a calculated one from the Alexandria database"}, "ground_state": {"method": "r²SCAN", "program": "our DFT code", "energy_above_hull_meV_per_atom": 0, "magnetic_order": "none"}, "notes_on_the_results": {"notes": ["Charges from +2 to −2 were calculated, in a supercell of 85 atoms whose images lie 9.4 Å apart. There, at one mean-value k-point, away from Γ, VASP relaxed 28 defect structures with PBEsol, and then, with r²SCAN, the best at each charge that the defect held. A relaxation stops, often at its first step in the second functional, once it is predicted to gain under 4 meV more in the first or 8 meV in the second, and that gain is counted. One that runs out of steps may have up to 50 meV left. The size correction (after Kumagai and Oba) uses a static permittivity of 28 to 47 by axis. Of two sites it is on the one that is lowest at a charge of −2, by 0.56 eV in PBEsol. Its other charges were started only there, and on another site its levels may differ.", "VASP then ran HSE06 on four of the defect's structures and on the perfect cell, with the atoms held. Those are the states that were stable in r²SCAN or might become so, and the hybrid hasn't tested any other charge. The valence-band top is the perfect cell's highest level, moved by r²SCAN's step from its k-point to the true top, and the gap of 4.7 eV is HSE06's by our DFT code.", "As the Fermi level rises through the gap, the defect's charge seems to go from +2 to 0, then −1, then −2. (+2/0) isn't settled: at a charge of +1, its electron might trap itself in so polar a crystal, and no distortion that would trap it was calculated. Whatever that state's energy, the charges +2 and 0 cross 0.41 eV above the valence-band top and 4.28 eV below the conduction-band bottom. The charge of 0 may not be stable at all, since the state at a charge of +1 may lie lower. (0/−1) lies 0.60 eV above the valence-band top and 4.09 eV below the conduction-band bottom. (−1/−2) lies 0.63 eV above the valence-band top and 4.06 eV below the conduction-band bottom.", "Counting from the valence-band top, the study from r²SCAN's energies, in the same gap, has (+2/−1) unsettled at 0.31 eV; (−1/−2) at 0.86 eV. That study's energy at a charge of −1 isn't plain r²SCAN's, whose self-interaction tends to spread a carrier. The trapped hole's energy is taken from its orbital, as calculated in the same structure without that carrier.", "At a charge of −2, its 9 nearest O (at first 2.64 to 2.98 Å away) move about 0.15 Å outwards. At a charge of −1, with one unpaired electron and 77% of the atoms' spin on one O, its 9 nearest O (at first 2.64 to 2.98 Å away) move by up to 0.3 Å outwards. At a charge of 0, one O atom nearby moves 1.2 Å towards the site, and then has 1 O at 1.52 Å. At a charge of +2, one O atom nearby moves 2.0 Å towards the site, and then has 2 O at 1.50 Å.", "At a charge of +2, HSE06 leaves a force of 1.1 eV/Å, net of any in the perfect cell, on an atom, so that state might gain up to some tenths of an eV by relaxing. With self-interaction taken out, the study in r²SCAN traps a hole 0.86 eV from the valence-band top, at a charge of −1. Methods can differ by half an eV or more on such a carrier, even on one structure.", "The study in r²SCAN has these doubts, which the hybrid hasn't tested. With the Fermi level at the valence-band top, Zr on Ba's site and a distant vacancy of Zr together cost 0.8 eV less, so there this vacancy may turn into such a pair.", "The charge −1 is stable by only 0.02 eV, which is within this method's error, so it may not be stable at all. HSE06 often makes so wide a gap too narrow, by a few tenths of an eV or, in the widest, by over 2 eV, so levels may lie further from one edge or both than is given, and one just inside the true gap may be missed."]}, "run_times": {"this_property": ["Our DFT code, r²SCAN single point (17 atoms, 49 k-points): 16 s on 4 vCPUs (Intel Xeon Platinum 8124M).", "Our DFT code, HSE06 single point with band energies (17 atoms, 25 k-points, bands at 3 k-points): 31 s on 16 vCPUs (AMD EPYC).", "Our DFT code, r²SCAN single point with band energies (17 atoms, 81 k-points, bands at 4 k-points): 5 s on 16 vCPUs (AMD EPYC).", "Our DFT code, r²SCAN DFPT Γ-point phonons, permittivity and Born charges with their ground state (17 atoms, 49 k-points, further k-points of its own for the field's response): 30 s on 16 vCPUs (AMD EPYC).", "pydefect, finite-size charge corrections, 34 runs: 2 to 6 s each on 4 vCPUs, summing to 94 s.", "Its runs, timed or not, include those on the perfect crystal, and the semilocal search for the defect's structures."]}}